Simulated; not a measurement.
{"formula": "CrNiAs2", "space_group": "Pnnm", "property": "band gap", "method": {"name": "HSE06, without phonons or spin–orbit coupling", "program": "dft", "known_error": "In our tests HSE06 closed several narrow gaps, of up to 0.3 eV, and an optical one of 0.75 eV. A zero can also be false where the real crystal has a lower symmetry."}, "notes": ["The run keeps the crystal's symmetry, so it could miss a gap that needs orbitals or charges to order.", "The remaining notes are on the crystal's structure and ground state.", "The crystal's relaxation began in space group Pmn2_1 with 8 atoms in the primitive cell, and ended within 0.03 Å of the higher symmetry of space group Pnnm.", "r²SCAN puts the magnetic metals Cr, Fe and Co too low in energy beside many of their compounds, so one that has been made can seem unstable, most of all where that element is among its competing phases.", "r²SCAN can give a metal moments that are too large, or that the real one lacks, and can choose the wrong order."], "caution": "The crystal's structure or ground state is in some doubt; see the notes after the results.", "values": {"band_gap_eV": 0.0}, "structure": {"cell": {"a": 5.305, "b": 6.39, "c": 3.655}, "sites": [["Cr", "2a", 0, 0, 0], ["Ni", "2d", 0, 0.5, 0.5], ["As", "4g", 0.2281, 0.3402, 0]], "relaxed_in": "r²SCAN", "starting_structure": "a calculated one from the Open Quantum Materials Database"}, "ground_state": {"method": "r²SCAN", "program": "dft", "energy_above_hull_meV_per_atom": 57, "band_gap_eV": 0.0, "magnetic_order": "antiferromagnetic"}, "notes_on_the_results": {"notes": ["The remaining notes are on the crystal's structure and ground state.", "In its magnetic order, a distortion shifts atoms by up to 0.09 Å, which is averaged out in the structure that is given."]}, "run_times": {"this_property": ["HSE06 single point with band energies (32 atoms, 20 k-points, bands at 10 k-points, spin-polarised): 4.8 min on 32 vCPUs (Intel Xeon).", "HSE06 single point (32 atoms, 20 k-points, spin-polarised): 2.6 min on 32 vCPUs (AMD EPYC).", "Together these used 3.9 vCPU-hours."]}}